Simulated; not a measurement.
{"formula": "LaSiAs3", "space_group": "Pna2_1", "property": "surface energy and band edges", "of": {"face": "(1 0 0)", "termination": "2 As, with Si at 0.55 Å beneath it as cut"}, "method": {"name": "r²SCAN on a slab, with HSE06 for the band edges that are marked so", "program": "dft", "known_error": "In our tests on ten faces, ionisation energies were on average 0.4 eV off in HSE06 and 0.8 in r²SCAN, and up to 1.1 and 1.7 too low (MgO), and seven faces' affinities 0.3 and 0.4 eV off on average, and up to 0.9 and 1.2; the surface energy is untested."}, "notes": ["The band edges given are the crystal's own.", "Broken Si–As bonds may be left dangling, and a face that rebonds can have a far lower energy and other band edges.", "The surface stress is rough: in our test on one face of a metal, it went from 0.8 to 1.9 N/m with the mesh and the thickness.", "The cut breaks 10.0 La–As (3.12 to 3.41 Å) and 2.5 Si–As (2.34 Å) bonds per nm², for the two new faces together.", "The slab is bare and stoichiometric. A learned potential (PET-OMat) chose its cut and starting positions, from which r²SCAN relaxed it, with its middle held. A reconstruction may have been missed."], "caution": "Some of these results are doubtful; see the notes after them.", "values": {"surface_energy_J_per_m2": 0.63, "ionisation_energy_eV": 4.51, "electron_affinity_eV": 4.38, "ionisation_energy_hse06_eV": 4.64, "electron_affinity_hse06_eV": 4.29, "work_function_eV": 4.24, "gap_at_face_eV": 0.0, "tensile_surface_stress_averaged_over_directions_N_per_m": 0.7, "outer_atoms_move_out_from_slab_middle_A": {"As": -0.3}}, "structure": {"cell": {"a": 6.126, "b": 26.546, "c": 5.998}, "sites": [["La", "4a", 0.0185, 0.091, 0.0006], ["La", "4a", 0.0192, 0.4026, 0.5], ["Si", "4a", 0.0642, 0.7942, 0.0808], ["Si", "4a", 0.1101, 0.2916, 0.0789], ["As", "4a", 0.0128, 0.3736, 0.998], ["As", "4a", 0.0234, 0.7888, 0.4718], ["As", "4a", 0.0227, 0.1233, 0.4979], ["As", "4a", 0.0714, 0.2851, 0.4704], ["As", "4a", 0.1993, 0.5021, 0.2139], ["As", "4a", 0.2011, 0.5021, 0.7936]], "relaxed_in": "r²SCAN", "starting_structure": "a calculated one from the Materials Project", "slab": {"atoms": 120, "thickness_A": 18.4, "surface_cell": {"a": 6.0, "b": 26.55, "gamma": 90.0}}}, "ground_state": {"method": "r²SCAN", "program": "dft", "energy_above_hull_meV_per_atom": 5, "magnetic_order": "none"}, "notes_on_the_results": {"notes": ["The face has states of its own at the Fermi level. Moments or a larger reconstruction could open a gap and lower the energy.", "In the slab's middle the Fermi level lies 0.1 eV above the crystal's gap. In a thick crystal, charge would pass between the face and the inside and bend the bands, so the ionisation energy and the affinity may be too high by about as much.", "HSE06 was run on a mesh that is coarse for a slab with no gap, so its band edges are less sure.", "Another cut of this face, which the learned potential puts about as low or lower, wasn't calculated to the end or failed a check.", "The remaining notes are on the crystal's structure and ground state.", "Learned potentials relaxed some other structures of this formula and put them higher, and DFT didn't calculate them, so one may still be lower.", "In r²SCAN, a gap as narrow as this crystal's is often half the real one, or less."]}, "run_times": {"this_property": ["The learned potential PET-OMat, first guess at the structure, which DFT may not use (40 atoms): 14 s on 4 vCPUs (AMD EPYC).", "The learned potential PET-OMat, screening and relaxations of candidate slabs, 3 runs (at most 128 atoms): from 2.0 min (1 face) to 6.2 min (12 faces) on 16 vCPUs (AMD EPYC), summing to 11 min.", "r²SCAN relaxation in a fixed cell, 9 runs (cell with vacuum): from 54 s (40 atoms, 16 k-points, 6 steps) to 6.1 min (120 atoms, 14 k-points, 4 steps) on 16 vCPUs (AMD EPYC), summing to 23 min.", "r²SCAN single point, 15 runs: from 17 s (40 atoms, 9 k-points, cell with vacuum) to 9.5 min (120 atoms, 30 k-points, cell with vacuum) on 16 vCPUs (AMD EPYC), summing to 29 min.", "r²SCAN single point with band energies, 4 runs: from 24 s (40 atoms, 25 k-points, bands at 1 k-point) to 8.1 min (120 atoms, 10 k-points, bands at 13 k-points, cell with vacuum) on 16 vCPUs (AMD EPYC), summing to 14 min.", "HSE06 single point with band energies, 3 runs (40 atoms, 9 k-points): from 94 s (bands at 4 k-points) to 2.9 min (bands at 12 k-points) on 32 vCPUs (AMD EPYC), summing to 6.8 min.", "HSE06 single point, 3 runs (cell with vacuum): from 2.3 min (40 atoms, 9 k-points) to 9.8 min (80 atoms, 4 k-points) on 16 vCPUs (AMD EPYC), summing to 19 min.", "Together these used 29 vCPU-hours.", "These runs were for 5 cuts of its faces together."]}}